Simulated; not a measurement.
{"formula": "Sr2GeO4", "space_group": "Fddd", "property": "lattice thermal conductivity", "of": {"temperature_K": 300}, "method": {"name": "the phonons' Boltzmann equation with three-phonon, four-phonon and isotope scattering, and wave-like tunnelling between branches, on forces from r²SCAN", "program": "The DFT code, phono3py 4.13 and FourPhonon 1.3, with our own scripts for the force constants", "known_error": "In our test of r²SCAN near 300 K on 44 crystals that are bonded in three dimensions, it lay typically 13% above single crystals' measured values and 50% above polycrystals', and one in ten was off by a factor of 2."}, "notes": ["The crystal is taken as perfectly ordered, and any mixing of its elements on one kind of site, as in a solid solution, would usually lower the conductivity, and greatly if their masses differ widely.", "The conductivity is a mean over directions, for the perfect lattice as it is at 0 K, whether or not that survives to this temperature.", "The force constants were fitted to the forces in 100 randomly displaced supercells, with Born charges found by perturbation theory with r²SCAN.", "The strongest bonds set the cubic forces' share, which says little of a loosely held atom.", "The carriers' medians are weighted by the heat that each mode carries, and that of the free path needn't be the product of the other two. These medians follow whichever modes still carry the heat, so more scattering can raise them.", "Branches are counted from the lowest at each wavevector.", "The phonons' mesh has 420 wavevectors, and a listed mode's share of the heat is that of all its equivalent wavevectors together. The modes nearest Γ also stand for the longer waves that the mesh misses, so their shares, and those of the lowest frequencies, depend on the mesh.", "Tunnelling between branches is in the conductivity, and is left out of the shares of the heat and of the medians.", "The grains' walls are taken to scatter every phonon. The values by axis within one grain have the bulk crystal's tunnelling.", "Wavevectors q are in the reciprocal axes of the conventional cell.", "The remaining notes are on the crystal's structure and ground state.", "The gap in r²SCAN is typically 20 to 30% too narrow, by our tests."], "values": {"conductivity_W_per_m_K": 5.1, "conductivity_by_axis_W_per_m_K": {"a": 4.6, "b": 5.7, "c": 4.9}, "isotopically_pure_conductivity_W_per_m_K": 5.1, "conductivity_in_100_nm_grains_W_per_m_K": 3.5, "conductivity_by_axis_within_one_100_nm_grain_W_per_m_K": {"a": 3.3, "b": 3.8, "c": 3.5}, "frequency_below_which_heat_is_carried_in_100_nm_grains_cm-1": {"50%": 66, "90%": 148}, "percent_of_heat_by_the_lowest_three_branches_in_100_nm_grains": 64, "lattice_thermal_diffusivity_mm2_per_s": 2.4, "isochoric_heat_capacity_MJ_per_m3_K": 2.07, "heat_carriers": {"median_free_path_nm": 36, "median_speed_km_per_s": 2.7, "median_lifetime_ps": 11, "percent_of_heat_capacity_that_carries_half_the_heat": 1.1}, "frequency_below_which_heat_is_carried_cm-1": {"50%": 57, "90%": 128}, "percent_of_heat_by_frequency_cm-1": {"0 to 40": 28, "40 to 60": 28, "60 to 80": 18, "80 to 100": 8, "100 to 120": 8, "120 to 140": 3, "140 to 160": 2, "160 to 180": 1, "over 180": 4}, "percent_of_heat_by_branch": {"1": 22, "2": 29, "3": 23, "4": 4, "5": 4, "6": 4, "7 to 42": 14}, "modes_that_carry_the_most_heat": [{"branch": 2, "at": "q = (0, 1/5, 1/3)", "equivalent_wavevectors": 4, "frequency_cm-1": 34, "speed_km_per_s": 4.0, "lifetime_ps": 36, "percent_of_heat": 3.6}, {"branch": 3, "at": "q = (0, 1/5, 0)", "equivalent_wavevectors": 2, "frequency_cm-1": 34, "speed_km_per_s": 5.1, "lifetime_ps": 48, "percent_of_heat": 3.4}, {"branch": 3, "at": "q = (0, 1/5, 1/3)", "equivalent_wavevectors": 4, "frequency_cm-1": 58, "speed_km_per_s": 5.8, "lifetime_ps": 15, "percent_of_heat": 3.1}, {"branch": 1, "at": "q = (1/7, 1/5, 1/3)", "equivalent_wavevectors": 8, "frequency_cm-1": 34, "speed_km_per_s": 3.1, "lifetime_ps": 29, "percent_of_heat": 2.8}, {"branch": 3, "at": "q = (1/7, 1/5, 1/3)", "equivalent_wavevectors": 8, "frequency_cm-1": 65, "speed_km_per_s": 4.8, "lifetime_ps": 11, "percent_of_heat": 2.6}, {"branch": 3, "at": "q = (0, 0, 1/3)", "equivalent_wavevectors": 2, "frequency_cm-1": 55, "speed_km_per_s": 6.3, "lifetime_ps": 16, "percent_of_heat": 2.5}, {"branch": 2, "at": "q = (1/7, 1/5, 0)", "equivalent_wavevectors": 4, "frequency_cm-1": 30, "speed_km_per_s": 3.1, "lifetime_ps": 43, "percent_of_heat": 2.3}, {"branch": 3, "at": "q = (1/7, 0, 0)", "equivalent_wavevectors": 2, "frequency_cm-1": 42, "speed_km_per_s": 5.6, "lifetime_ps": 21, "percent_of_heat": 2.2}], "heat_capacity_weighted_anharmonic_linewidth_percent_of_frequency": 2.9, "cubic_forces_at_classical_thermal_displacements_percent_of_harmonic": 17, "four_phonon_percent_of_heat_carrying_phonons_scattering": 5, "tunnelling_percent_of_conductivity": 7}, "structure": {"origin_choice": 2, "cell": {"a": 6.574, "b": 10.463, "c": 13.05}, "sites": [["Sr", "16f", 0.125, 0.439, 0.125], ["Ge", "8a", 0.125, 0.125, 0.125], ["O", "32h", 0.0327, 0.2689, 0.4441]], "relaxed_in": "r²SCAN", "starting_structure": "a calculated one from the Alexandria database"}, "ground_state": {"method": "r²SCAN", "program": "dft", "energy_above_hull_meV_per_atom": 22, "magnetic_order": "none"}, "notes_on_the_results": {"notes": ["The conductivity would be 5% higher without four-phonon scattering, and 1% higher in the relaxation-time approximation.", "Our own correction for the longest sound waves, which phono3py's mesh samples poorly, gives 13% of the conductivity.", "Tunnelling isn't calculated again for the mean values without four-phonon scattering, with one isotope of each element and in grains, but is held at 0.33 W/(m K).", "By the fitted force constants, the lowest optical mode at Γ is 69 cm⁻¹, moving the atoms mostly along b, with 62% of its kinetic energy on Sr, 24% on Ge and 14% on O; and the lowest mode of the waves that double the cell, at the zone-boundary point q = (0, 0, 1), is 37 cm⁻¹, with 58% of its kinetic energy on Sr, 22% on Ge and 20% on O. Under 40 cm⁻¹ the fit can be off by tens of cm⁻¹, and can hide a weak instability.", "A separate calculation of its harmonic spectrum, by frozen waves, found no imaginary mode at its own wavevectors.", "The remaining notes are on the crystal's structure and ground state.", "The crystal lies 22 meV per atom above another structure of this formula, one from the Materials Project in space group Pna2_1."]}, "run_times": {"this_property": ["Drawing of randomly displaced supercells: 2 s on 4 vCPUs (Intel Xeon).", "r²SCAN single point, 68 runs: from 8 s to 24 s (both of those: 70 atoms, 4 k-points) on 16 vCPUs, summing to 15 min.", "r²SCAN single point, 36 runs: from 12 s (42 atoms, 4 k-points) to 33 s (42 atoms, 2×2×2 k-mesh) on 4 vCPUs (AMD EPYC), summing to 13 min.", "r²SCAN DFPT permittivity and Born charges with their ground state (14 atoms, 45 k-points, further k-points of its own for the field's response): 12 s on 16 vCPUs (AMD EPYC).", "phono3py and FourPhonon, phonon Boltzmann transport with three-phonon scattering and randomly sampled four-phonon processes, after a fit of force constants to given forces (14 atoms, 420 three-phonon q-points): 2.9 min on 16 vCPUs (AMD EPYC).", "Together these used 5.7 vCPU-hours."]}}